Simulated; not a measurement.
{"formula": "Ba3Ru2OsO9", "space_group": "R-3m", "property": "Mössbauer parameters", "of": {"nucleus": "189Os"}, "method": {"name": "r²SCAN", "program": "dft", "known_error": "These runs use the DFT code's usual PAW data, as the ground state did."}, "notes": ["The parameters are for atoms at rest. Velocities are for the γ ray of 36.2 keV. The coupling is eQVzz, for the ground level's tabulated quadrupole moment Q of +860 mb (Stone, IAEA, INDC(NDS)-0833, 2021).", "The hyperfine field rests on the calculated magnetic order, leaves out its orbital and dipolar parts, which can be as large, and isn't given as a value. It has hardly been tested at this nucleus, and may be several times off.", "The isomer shift is against a source of ¹⁸⁹Ir, from the density at the nucleus by a straight line that is fitted to the measured shifts of 5 sites. So few sites, none of them in an alloy, make the known error itself unsure, and three of them are complex ions, which we calculated in salts of our own choice. We haven't compared this nucleus's calculated couplings with measured ones.", "Spin–orbit coupling is left out, which can move the gradients at and beside Os. In our tests it moved some heavy elements' by next to nothing, and Bi's in Bi₂Se₃ by over half.", "The gradients are those of the magnetic state, whose order, uneven filling of the orbitals or slight distortion can give a site a gradient or an asymmetry that the structure's symmetry forbids.", "The gradient at Os depends on how its open d shell is filled, which spin–orbit coupling, left out here, can change. In our tests on four salts of Fe with nearly degenerate d orbitals, the splittings were mostly 1.6 to 3 times too large.", "The remaining notes are on the crystal's structure and ground state.", "Without a U, r²SCAN can turn an insulating oxide or halide with moments into a metal.", "The magnetic orders were compared without spin–orbit coupling, which is strong on Ru and Os, and can change which is lowest.", "r²SCAN can give a metal moments that are too large, or that the real one lacks, and can choose the wrong order."], "caution": "The crystal's structure or ground state is in some doubt; see the notes after the results.", "values": {"sites": {"Os": {"isomer_shift_mm_per_s": -0.11, "quadrupole_coupling_mm_per_s": -1.73, "Vzz_1e21_V_per_m2": -2.42, "asymmetry": 0, "Vzz_axis": "along c", "contact_hyperfine_field_T": null}}}, "structure": {"cell": {"a": 5.794, "c": 21.603}, "sites": [["Ba", "3a", 0, 0, 0], ["Ba", "6c", 0, 0, 0.2213], ["Ru", "6c", 0, 0, 0.3832], ["Os", "3b", 0, 0, 0.5], ["O", "9e", 0.5, 0, 0], ["O", "18h", 0.1563, 0.8437, 0.5558]], "relaxed_in": "r²SCAN", "starting_structure": "a calculated one, made by putting other elements into a structure from the Materials Project or the Crystallography Open Database and relaxing it with the learned potential PET-OMat"}, "ground_state": {"method": "r²SCAN", "program": "dft", "energy_above_hull_meV_per_atom": 11, "magnetic_order": "ferrimagnetic", "kind_of_order_is_decided_in_this_method": false}, "notes_on_the_results": {"notes": ["At Os the calculation gives a contact hyperfine field of size 58.0 T.", "By Löwdin's projections in the DFT code, Os's d orbitals hold 5.89 electrons, and dxy + dx²−y² − (dxz + dyz)/2 − dz² is +0.06, with z along the axis of Vzz. These counts move charge from anions to cations, so they compare only between sites with like neighbours, and to about 0.03 electron. A positive imbalance makes Vzz more positive, but uneven p orbitals, which aren't counted, often outweigh it.", "The remaining notes are on the crystal's structure and ground state.", "The Ru and Os ions lie on a symmetry axis and, by a rough count from the net moment, may have their d level partly filled, and no run started from a Jahn–Teller distortion that alternates from ion to ion. So r²SCAN could have missed a gap that needs such a distortion, or an order of the orbitals or charges.", "Spin–orbit coupling takes the ground state's density of states at the Fermi level from 0.19 to 0.36 per eV per atom."]}, "run_times": {"this_property": ["r²SCAN single point with electric field gradients (15 atoms, 1,323 k-points, spin-polarised): 38 s on 16 vCPUs (Intel Xeon).", "r²SCAN single point with electric field gradients on a coarser k-mesh as a check (15 atoms, 500 k-points, spin-polarised): 86 s on 4 vCPUs (Intel Xeon).", "r²SCAN single point (15 atoms, 784 k-points, spin-polarised): 47 s on 16 vCPUs (Intel Xeon).", "Together these used 28 vCPU-minutes."]}}